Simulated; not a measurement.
{"formula": "Sc6Si2Bi", "space_group": "Immm", "property": "altermagnetism and spin splitting", "method": {"name": "r²SCAN", "program": "dft", "known_error": "Its classing of a given order agreed with a second analysis for all 137 antiferromagnets in our tests, so it is as sure as the calculated order and structure."}, "notes": ["The values leave out spin–orbit coupling.", "The remaining notes are on the crystal's structure and ground state.", "r²SCAN can give a metal moments that are too large, or that the real one lacks, and can choose the wrong order."], "structure": {"cell": {"a": 8.705, "b": 8.93, "c": 10.01}, "sites": [["Sc", "8l", 0, 0.2903, 0.2431], ["Sc", "8m", 0.2016, 0, 0.1784], ["Sc", "8n", 0.2853, 0.3053, 0], ["Si", "4g", 0, 0.1355, 0], ["Si", "4i", 0, 0, 0.3803], ["Bi", "2b", 0, 0.5, 0.5], ["Bi", "2d", 0.5, 0, 0.5]], "relaxed_in": "r²SCAN", "starting_structure": "a calculated one from the Alexandria database"}, "values": {"is_altermagnet": false, "largest_spin_moment_within_a_sphere_μB": 0.43, "best_other_order_less_best_altermagnet_meV_per_magnetic_atom": -32}, "ground_state": {"method": "r²SCAN", "program": "dft", "energy_above_hull_meV_per_atom": 85, "magnetic_order": "antiferromagnetic"}, "notes_on_the_results": {"notes": ["In the calculated order, spins are parallel out to 3.29 Å, and opposed in all of the Sc1–Sc3 pairs at 3.48 Å and in none of the Sc3–Sc3 pairs at 3.74 Å. That leaves out the Sc atoms with smaller moments. An element's sites are numbered as they come in the structure. The real crystal's pattern can be another.", "It isn't an altermagnet, since a translation takes one spin's atoms to the other's, which makes the two spins' bands the same at every k-point. Of the orders that were searched, the best altermagnet lies 32 meV per magnetic atom higher. That compares the best order of each sort on the structure and k-points of the search's rougher runs, and so leaves out what each gains by relaxing."]}}